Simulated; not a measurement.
{"formula": "Mg5TeSe4", "space_group": "I-4m2", "property": "spin–orbit splittings at the band edges", "method": {"name": "r²SCAN with spin–orbit coupling", "program": "dft", "known_error": "In our tests on 11 semiconductors with no atom heavier than tellurium, r²SCAN's split-off energies were typically 5% under the measured ones (in Carrier and Wei, arXiv:cond-mat/0403409), while its gaps are usually too narrow, and its spin splittings have had only one test against measurement (Sakano et al., arXiv:1205.3005)."}, "notes": ["The bands, and so the gap, were made self-consistent with spin–orbit coupling, with no atom moved.", "The remaining notes are on the crystal's structure and ground state.", "The gap in r²SCAN+rVV10 is typically 20 to 30% too narrow, by our tests."], "values": {"r²SCAN_gap_without_the_coupling_eV": 2.56, "r²SCAN_gap_with_the_coupling_eV": 2.5, "valence_top_at": "Γ", "conduction_bottom_at": "Γ", "valence_spin_splitting_meV": 0, "valence_spin_splitting_coefficient_α_eV_Å": "under 0.05", "conduction_spin_splitting_meV": 0, "conduction_spin_splitting_coefficient_α_eV_Å": "under 0.05"}, "structure": {"cell": {"a": 4.274, "c": 29.983}, "sites": [["Mg", "2a", 0, 0, 0], ["Mg", "4e", 0, 0, 0.1925], ["Mg", "4e", 0, 0, 0.404], ["Te", "2c", 0, 0.5, 0.25], ["Se", "4f", 0, 0.5, 0.048], ["Se", "4f", 0, 0.5, 0.6441]], "relaxed_in": "r²SCAN+rVV10", "starting_structure": "a calculated one, made by putting other elements into a structure from the Materials Project or the Crystallography Open Database and relaxing it with the learned potential PET-OMat"}, "ground_state": {"method": "r²SCAN+rVV10", "program": "dft", "energy_above_hull_meV_per_atom": 31, "magnetic_order": "none"}, "notes_on_the_results": {"notes": ["Without the coupling, neither edge is a threefold level that lies clear of the other bands, so no split-off energy is given.", "Spins at the valence edge: the band's two branches lie within 1 meV of each other. Near Γ they have no splitting that is linear in k, or one with a coefficient under 0.05 eV Å.", "Spins at the conduction edge: the band's two branches lie within 1 meV of each other. Near Γ they have no splitting that is linear in k, or one with a coefficient under 0.05 eV Å."]}, "run_times": {"this_property": ["r²SCAN single point, 2 runs (10 atoms): 10 s (49 k-points) and 10 s (144 k-points) on 4 vCPUs.", "r²SCAN single point with band energies, 2 runs (10 atoms, 49 k-points): 16 s (bands at 8 k-points) and 87 s (bands at 34 k-points) on 4 vCPUs.", "r²SCAN+SOC single point with band energies (10 atoms, 49 k-points, with a search for the band edges): 1.7 min on 16 vCPUs (AMD EPYC).", "Together these used 35 vCPU-minutes."]}}